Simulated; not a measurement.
{"formula": "Ta6Cr3Fe3C2", "space_group": "Imm2", "property": "plasma frequency and Fermi velocity", "method": {"name": "r²SCAN", "program": "The DFT code and BoltzTraP2 26.3.1", "known_error": "In our tests on 28 metals, its plasma frequencies missed the measured ones by 13% in the median and were mostly too high, most of all in the magnets Fe and FeSn, at 1.7 and 2.6 times the measured."}, "notes": ["BoltzTraP2 interpolated the bands from 1728 irreducible k-points. The sums over the Fermi surface are at 300 K, without spin–orbit coupling. The plasma frequency is Drude's, unscreened. All electrons are taken to have one mean free path λ, which isn't calculated. Correlations that make electrons heavier are left out.", "These are the figures of the magnetic order that is given, and can change much with that order.", "The remaining notes are on the crystal's structure and ground state.", "r²SCAN puts the magnetic metals Cr, Fe and Co too low in energy beside many of their compounds, so one that has been made can seem unstable, most of all where that element is among its competing phases.", "r²SCAN can give a metal moments that are too large, or that the real one lacks, and can choose the wrong order."], "structure": {"cell": {"a": 8.064, "b": 8.095, "c": 11.437}, "sites": [["Ta", "2a", 0, 0, 0], ["Ta", "2a", 0, 0, 0.3875], ["Ta", "2b", 0, 0.5, 0.1362], ["Ta", "2b", 0, 0.5, 0.7517], ["Ta", "8e", 0.1934, 0.1935, 0.1946], ["Ta", "8e", 0.1914, 0.3077, 0.9438], ["Cr", "4c", 0.2464, 0, 0.8204], ["Cr", "4d", 0, 0.1558, 0.7701], ["Cr", "4d", 0, 0.2527, 0.5689], ["Fe", "4c", 0.159, 0, 0.6132], ["Fe", "4c", 0.3411, 0, 0.0233], ["Fe", "4d", 0, 0.3429, 0.3652], ["C", "4c", 0.2499, 0, 0.3192], ["C", "4d", 0, 0.2505, 0.0692]], "relaxed_in": "r²SCAN", "starting_structure": "a calculated one from the Materials Project"}, "values": {"plasma_frequency_eV": 1.22, "rms_fermi_velocity_1e5_m_per_s": 1.49, "resistivity_times_mean_free_path_1e-16_ohm_m2": 55.5, "lowest_plasma_frequency_eV": 1.14, "highest_plasma_frequency_eV": 1.33, "resistivity_times_mean_free_path_along_best_axis_1e-16_ohm_m2": 45.8, "resistivity_times_mean_free_path_along_worst_axis_1e-16_ohm_m2": 64.1, "spin_polarisation_of_current_percent": 42}, "ground_state": {"method": "r²SCAN", "program": "dft", "energy_above_hull_meV_per_atom": 81, "magnetic_order": "ferromagnetic"}, "notes_on_the_results": {"notes": ["The plasma frequency is 1.33 eV along b, 1.17 along a and 1.14 along c, with a root mean square of 1.22.", "The resistivity times λ is 45.8 × 10⁻¹⁶ Ω m² along b, 60.2 along a and 64.1 along c, with a harmonic mean of 55.5.", "The mean plasma frequency is 1.02 eV for the majority spin and 0.65 eV for the minority spin, which add in squares. In these sums the two spins have 0.31 and 0.03 states per eV and atom, with root-mean-square velocities of 1.32 and 2.64 × 10⁵ m/s. With one relaxation time, the current's spin polarisation is 42%, in favour of the majority spin."]}, "run_times": {"this_property": ["r²SCAN single point with band energies, 21 runs (28 atoms, 6×6×6 k-mesh, spin-polarised): from 2.6 min to 8.0 min (both of those: bands at 247 k-points) on 16 vCPUs, summing to 1.9 h.", "BoltzTraP2, band interpolation and Boltzmann transport, 5 runs (28 atoms, 27 bands): from 5 s (38 irreducible k-points) to 24 s (1,728 irreducible k-points) on 4 vCPUs, summing to 48 s.", "Together these used 31 vCPU-hours."]}}